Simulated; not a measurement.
{"formula": "YSc2InO", "space_group": "P4/mmm", "property": "orbital make-up of the electronic states", "method": {"name": "r²SCAN, with Löwdin's projections of the states", "program": "our DFT code", "known_error": "In our tests on 61 crystals, our DFT code and VASP agreed within 0.05 eV on a centre and 1 point on a share nine times in ten, but another choice of orbitals often changes a share by 10 to 60% of itself, and typically moves a centre by 0.1 eV, or by 0.3 for an early metal's d and 0.7 for a metal's p."}, "notes": ["Our DFT code projects the states on free atoms' orbitals, made orthogonal by Löwdin's method, and our own script averages over energy, so counts and shares are approximate.", "A shell's centre is the mean energy of the middle 80% of its filled states, over all its element's atoms, and its marks are the means around their 10% and 90% points. Its count includes its share of the bonds, so a formally empty shell has one too.", "What a shell has below the lowest energy that is counted, as in the 2s bands of N, O and F, is left out, so its count can be short.", "Energies are from the Fermi level, and states are counted down to −12 eV, or −17 for In 5s. A shell may have gaps between its marks, so its centre is a mean and needn't be a level. Weight in a distant band can pull a mark far out, and the centre too.", "Densities of states are of both spins, and are converged to about 5%, except beside narrow peaks and in dips. Those at the Fermi level are averaged over about 0.1 eV, so beside a steep edge they take in its tail.", "The rest of the states lies in shells that aren't named, such as most elements' outer s, or in no orbital, as between the atoms. Most metals' empty p shells aren't projected on, so their neighbours' counts and shares take in part of that weight.", "The d shells of Y and Sc are wide enough to take in part of the neighbours' states, so their weight in the filled states and at the Fermi level can be too high.", "These states are calculated without spin–orbit coupling, which would split In 5p."], "values": {"filled_shells": {"Y 4d": {"electrons_per_atom": 2.1, "centre_eV": -2.53, "lower_mark_eV": -6.8, "upper_mark_eV": -0.3}, "Sc 3d": {"electrons_per_atom": 1.8, "centre_eV": -1.98, "lower_mark_eV": -6.7, "upper_mark_eV": -0.2}, "In 5s": {"electrons_per_atom": 1.2, "centre_eV": -6.4, "lower_mark_eV": -7.5, "upper_mark_eV": -5.2}, "In 5p": {"electrons_per_atom": 2.7, "centre_eV": -2.32, "lower_mark_eV": -3.7, "upper_mark_eV": -1.5}, "O 2p": {"electrons_per_atom": 4.9, "centre_eV": -6.85, "lower_mark_eV": -7.6, "upper_mark_eV": -6.1}}, "states_at_the_fermi_level_per_eV_per_atom": 0.72, "mean_states_per_eV_per_atom_in_ranges_from_the_fermi_level": {"−1.5 to 0 eV": 0.36, "−0.3 to 0 eV": 0.6, "0 to 0.3 eV": 0.9, "0 to 1.5 eV": 1.05}, "shares_at_the_fermi_level_percent": {"Sc 3d": 63, "Y 4d": 26, "O 2p": 2, "In 5p": 2, "the rest": 7}, "states_at_the_fermi_level_per_eV_per_atom_of_its_element": {"Y 4d": 0.94, "Sc 3d": 1.13, "In 5s": 0.002, "In 5p": 0.062, "O 2p": 0.071}}, "structure": {"cell": {"a": 4.484, "c": 4.714}, "sites": [["Y", "1a", 0, 0, 0], ["Sc", "2e", 0, 0.5, 0.5], ["In", "1c", 0.5, 0.5, 0], ["O", "1b", 0, 0, 0.5]], "relaxed_in": "r²SCAN", "starting_structure": "a calculated one from the Alexandria database"}, "ground_state": {"method": "r²SCAN", "program": "our DFT code", "energy_above_hull_meV_per_atom": 35, "magnetic_order": "none"}, "notes_on_the_results": {"notes": ["Within 1.5 eV of the Fermi level the density of states, per eV and atom and averaged over about 0.1 eV, is highest (1.55) at +0.65 eV. It stays above half of that from +0.53 to +1.28 eV. Within 1.5 eV of the Fermi level it is lowest (0.090) at −1.00 eV."]}, "run_times": {"this_property": ["Our DFT code, r²SCAN single point with density of states (5 atoms, 8×8×8 k-mesh, 3,150-point k-mesh for the density of states): 30 s on 4 vCPUs (AMD EPYC)."]}}